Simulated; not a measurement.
{"formula": "NbRhAuZn", "space_group": "P4mm", "property": "orbital make-up of the electronic states", "method": {"name": "r²SCAN, with Löwdin's projections of the states", "program": "our DFT code", "known_error": "In our tests on 61 crystals, our DFT code and VASP agreed within 0.05 eV on a centre and 1 point on a share nine times in ten, but another choice of orbitals often changes a share by 10 to 60% of itself, and typically moves a centre by 0.1 eV, or by 0.3 for an early metal's d and 0.7 for a metal's p."}, "notes": ["Our DFT code projects the states on free atoms' orbitals, made orthogonal by Löwdin's method, and our own script averages over energy, so counts and shares are approximate.", "A shell's centre is the mean energy of the middle 80% of its filled states, over all its element's atoms, and its marks are the means around their 10% and 90% points. Its count includes its share of the bonds, so a formally empty shell has one too.", "In our tests against measurement (in arXiv:1505.05245 and arXiv:2007.11150), r²SCAN put the d states of Zn and Cd 1.6 to 3.2 eV too high.", "Energies are from the Fermi level, and states are counted down to −12 eV, or −17 for Nb 4d and Zn 3d. A shell may have gaps between its marks, so its centre is a mean and needn't be a level. Weight in a distant band can pull a mark far out, and the centre too.", "Densities of states are of both spins, and are converged to about 5%, except beside narrow peaks and in dips. Those at the Fermi level are averaged over about 0.1 eV, so beside a steep edge they take in its tail.", "The rest of the states lies in shells that aren't named, such as most elements' outer s, or in no orbital, as between the atoms. Most metals' empty p shells aren't projected on, so their neighbours' counts and shares take in part of that weight.", "These states are calculated without spin–orbit coupling, which would split Au 5d."], "structure": {"cell": {"a": 2.912, "c": 7.298}, "sites": [["Nb", "1a", 0, 0, 0], ["Rh", "1b", 0.5, 0.5, 0.2457], ["Au", "1b", 0.5, 0.5, 0.7119], ["Zn", "1a", 0, 0, 0.4619]], "relaxed_in": "r²SCAN", "starting_structure": "a calculated one from the Alexandria database"}, "values": {"filled_shells": {"Nb 4d": {"electrons_per_atom": 4.2, "centre_eV": -2.36, "lower_mark_eV": -5.4, "upper_mark_eV": -0.4}, "Rh 4d": {"electrons_per_atom": 8.4, "centre_eV": -2.78, "lower_mark_eV": -4.8, "upper_mark_eV": -1.1}, "Au 5d": {"electrons_per_atom": 9.7, "centre_eV": -5.25, "lower_mark_eV": -6.9, "upper_mark_eV": -3.4}, "Zn 3d": {"electrons_per_atom": 10.0, "centre_eV": -7.45, "lower_mark_eV": -7.9, "upper_mark_eV": -6.3}}, "states_at_the_fermi_level_per_eV_per_atom": 0.41, "mean_states_per_eV_per_atom_in_ranges_from_the_fermi_level": {"−1.5 to 0 eV": 0.68, "−0.3 to 0 eV": 0.52, "0 to 0.3 eV": 0.38, "0 to 1.5 eV": 0.51}, "shares_at_the_fermi_level_percent": {"Nb 4d": 57, "Rh 4d": 15, "Au 5d": 6, "the rest": 22}, "states_at_the_fermi_level_per_eV_per_atom_of_its_element": {"Nb 4d": 0.93, "Rh 4d": 0.25, "Au 5d": 0.094, "Zn 3d": 0.008}}, "ground_state": {"method": "r²SCAN", "program": "our DFT code", "energy_above_hull_meV_per_atom": 25, "magnetic_order": "none"}, "notes_on_the_results": {"notes": ["Within 1.5 eV of the Fermi level the density of states, per eV and atom and averaged over about 0.1 eV, is highest (0.75) at −1.35 eV. Within 1.5 eV of the Fermi level it is lowest (0.38) at +0.15 eV."]}, "run_times": {"this_property": ["Our DFT code, r²SCAN single point with density of states (4 atoms, 720 k-points, 4,356-point k-mesh for the density of states): 41 s on 4 vCPUs (AMD EPYC)."]}}